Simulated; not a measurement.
{"property": "binding energies and charge levels of a defect pair", "host": "α-Al₂O₃", "formula": "Al2O3", "space_group": "R-3c", "defect": "Ge on a site of Al next to Ti on a site of Al", "symbol": "Ge_Al–Ti_Al", "method": "The defects' values and the gaps are calculated by DFT, and not measured. The main ones are the hybrid HSE06's, with PBE0's and r²SCAN's beside them where those were obtained. The program is the DFT code, a plane-wave PAW code, at 420 eV, with one mean-value k-point in each supercell. In every functional the cell is held at r²SCAN's lattice, and the host's sites and the distances between them are r²SCAN's. At each charge r²SCAN relaxed many starts in the small cell (sites, bonds made or broken, spins and random moves), and the best of those in the main cell. HSE06 then relaxed the best few at the charges that might be stable, with further starts where a carrier might settle on one atom. PBE0, whose gap is wider, relaxed HSE06's lowest states again. Charged cells have Kumagai and Oba's correction (Phys. Rev. B 89, 195205), by our own code, with the static permittivity. Band edges are the perfect crystal's in the same functional, a hybrid's from a coarse mesh plus r²SCAN's change to a fine one, and they aren't shifted to the measured gap. As a check of the size, r²SCAN's lowest structures were relaxed again in the large cell. There is no spin–orbit coupling, dispersion term or vibrational energy. Each run's spin is collinear and fixed. Open shells with no net spin were tried only on dangling bonds in a covalent crystal, or where some moments had turned over by themselves. Holes on separate anions were mostly tried only with parallel spins, so their net spin is undecided.", "known_error": "Against 60 measured levels of pairs, most of them in Si and none a deep one in an oxide, this method's HSE06 missed by 0.09 eV on average and by at most 0.42, so close levels or spins may be in the wrong order, and 14 of the 60 came out metastable or at or beyond a band's edge. Against 18 measured binding energies HSE06 missed by 0.21 eV on average and by at most 0.74, nearly always binding too strongly. Other functionals' values weren't checked against measurements. Levels in wide-gap oxides and nitrides are probably less sure, since they move with the share of exact exchange. The large cell moved about 95% of r²SCAN's levels and bindings by 0.09 eV or less, though it tends to move a layered host's further. Searching 61 defects again, with three times the random moves, found a lower state in HSE06 for 5 of them, by 0.2 to 0.5 eV, and at 7 of 183 stable charges.", "definitions": "The two parts are nearest neighbours of their kinds of site, and an interstitial lies beside its partner or on an atom beside it. A binding energy is the separate parts' energy less the pair's, so it's positive where they attract. At a fixed charge the parts share it in the cheapest way that their counted states allow, which may leave a hole (h⁺) or an electron (e⁻) to the crystal. At a given Fermi level each has its own stable charge, and electrons come and go at that level. A neutral defect is the lowest of its neutral state and its charged ones with their carriers given to the crystal, at the band's edge or self-trapped. Each charge has the lowest sites, shape and spin that were found for it, so a level may join states on unlike sites. Levels are thermodynamic. Stable charges, structures and unlabelled values are HSE06's. A level at or just beyond an edge is of a localised state, and may lie inside the real gap, above all where HSE06's is too narrow. Another functional's values are for the same charges, from its own valence band, and may lie outside its own gap. They're left out where no such state was obtained in it, or its lowest isn't counted. A state isn't counted if a carrier has over 30% of its weight spread on the far half of the atoms, so shallow, hydrogen-like levels are missing, and such a donor or acceptor shows as charged across the gap. Nor is one in which the host breaks down at an extreme charge, by joining its anions with more holes than the parts bring or by further atoms leaving their sites, though most that have a milder charge's shape do count, as do most pairs with v_O at +2. Such states weren't searched in full. A state's energy is its cell's less the perfect cell's, with its electrons exchanged at the valence band's top and no reservoir for its atoms. Its nearest atoms are in Å from its middle. An atom's moment is the spin in its share of the cell, which can be a neighbour's dangling bond's. A small v is a vacancy.", "notes_with_values_in_HSE06_unless_they_name_another_method": ["Some of these results are doubtful; see the notes after them."], "band_gap_eV": {"HSE06": 8.11, "PBE0": 8.86, "r2SCAN": 7.14}, "binding_energies": {"at_fixed_charge": [{"reaction": "Ge_Al(+1) + Ti_Al(+1) → Ge_Al–Ti_Al(+2)", "binding_eV": {"HSE06": -0.37, "PBE0": -0.37, "r2SCAN": -0.36, "r2SCAN_in_the_large_cell": -0.35}}, {"reaction": "Ge_Al(+1) + Ti_Al(0) → Ge_Al–Ti_Al(+1)", "binding_eV": {"HSE06": 0.08, "PBE0": 0.08, "r2SCAN": 0.1, "r2SCAN_in_the_large_cell": 0.1}}, {"reaction": "Ge_Al(-1) + Ti_Al(0) → Ge_Al–Ti_Al(-1)", "binding_eV": {"HSE06": 0.17, "PBE0": 0.17, "r2SCAN": 0.26, "r2SCAN_in_the_large_cell": 0.27}}, {"reaction": "Ge_Al(-1) + Ti_Al(-1) → Ge_Al–Ti_Al(-2)", "binding_eV": {"HSE06": -0.28, "PBE0": -0.29, "r2SCAN": -0.2, "r2SCAN_in_the_large_cell": -0.17}}, {"reaction": "Ge_Al(-2) + Ti_Al(-1) → Ge_Al–Ti_Al(-3)", "binding_eV": {"HSE06": -0.33, "PBE0": -0.33, "r2SCAN": -0.17, "r2SCAN_in_the_large_cell": -0.15}}, {"reaction": "Ge_Al(-3) + Ti_Al(-1) → Ge_Al–Ti_Al(-4)", "binding_eV": {"HSE06": -0.44, "PBE0": -0.44, "r2SCAN": -0.2, "r2SCAN_in_the_large_cell": -0.19}}], "by_fermi_level_in_HSE06": [{"fermi_level": "the valence band's top", "reaction": "Ge_Al(+1) + Ti_Al(+1) → Ge_Al–Ti_Al(+2)", "binding_eV": {"HSE06": -0.37}}, {"fermi_level": "mid-gap", "reaction": "Ge_Al(+1) + Ti_Al(+1) + e⁻ → Ge_Al–Ti_Al(+1)", "binding_eV": {"HSE06": 0.07}}, {"fermi_level": "the conduction band's bottom", "reaction": "Ge_Al(-3) + Ti_Al(-1) → Ge_Al–Ti_Al(-4)", "binding_eV": {"HSE06": -0.44}}], "between_neutral_defects_in_HSE06": {"binding_eV": {"HSE06": 0.21}, "with_their_carriers_in_the_crystal": []}, "further_apart_in_r2SCAN": {"charge": 2, "about": "Some pairings beyond nearest neighbours, on the nearest pair's kinds of site, each relaxed once at its spin, with no search. A negative energy means that it's bound more strongly.", "pairings": [{"sites_apart_Å": 3.85, "energy_above_the_nearest_pair_eV": {"r2SCAN": -0.01}}]}}, "stable_charges_in_HSE06": [2, 1, -1, -2, -3, -4], "charge_transition_levels": [{"transition": "(+2/+1)", "above_valence_band_eV": {"HSE06": 3.61, "PBE0": 3.99, "r2SCAN": 3.15, "r2SCAN_in_the_large_cell": 3.16}, "below_conduction_band_in_HSE06_eV": 4.49}, {"transition": "(+1/-1)", "above_valence_band_eV": {"HSE06": 5.56, "PBE0": 5.94, "r2SCAN": 4.73, "r2SCAN_in_the_large_cell": 4.72}, "below_conduction_band_in_HSE06_eV": 2.55}, {"transition": "(-1/-2)", "above_valence_band_eV": {"HSE06": 6.7, "PBE0": 7.09, "r2SCAN": 5.98, "r2SCAN_in_the_large_cell": 5.97}, "below_conduction_band_in_HSE06_eV": 1.41}, {"transition": "(-2/-3)", "above_valence_band_eV": {"HSE06": 7.85, "PBE0": 8.24, "r2SCAN": 6.96, "r2SCAN_in_the_large_cell": 6.95}, "below_conduction_band_in_HSE06_eV": 0.26}, {"transition": "(-3/-4)", "above_valence_band_eV": {"HSE06": 7.89, "PBE0": 8.27, "r2SCAN": 7.12, "r2SCAN_in_the_large_cell": 7.1}, "below_conduction_band_in_HSE06_eV": 0.21}], "levels_of_metastable_charges_between": [{"transition": "(+1/0)", "above_valence_band_eV": {"HSE06": 5.81, "r2SCAN": 5.05}, "below_conduction_band_in_HSE06_eV": 2.3}, {"transition": "(0/-1)", "above_valence_band_eV": {"HSE06": 5.31, "r2SCAN": 4.41}, "below_conduction_band_in_HSE06_eV": 2.8}], "parts_alone": {"Ge_Al": {"stable_charges_in_HSE06": [1, -1, -3], "charge_transition_levels": [{"transition": "(+1/-1)", "above_valence_band_eV": {"HSE06": 5.6, "PBE0": 5.98, "r2SCAN": 4.81, "r2SCAN_in_the_large_cell": 4.81}, "below_conduction_band_in_HSE06_eV": 2.51}, {"transition": "(-1/-3)", "above_valence_band_eV": {"HSE06": 7.79, "PBE0": 8.18, "r2SCAN": 7.04, "r2SCAN_in_the_large_cell": 7.02}, "below_conduction_band_in_HSE06_eV": 0.31}], "levels_of_metastable_charges_between": [{"transition": "(+1/0)", "above_valence_band_eV": {"HSE06": 5.94, "PBE0": 6.32, "r2SCAN": 5.1, "r2SCAN_in_the_large_cell": 5.09}, "below_conduction_band_in_HSE06_eV": 2.17}, {"transition": "(0/-1)", "above_valence_band_eV": {"HSE06": 5.26, "PBE0": 5.64, "r2SCAN": 4.53, "r2SCAN_in_the_large_cell": 4.52}, "below_conduction_band_in_HSE06_eV": 2.84}, {"transition": "(-1/-2)", "above_valence_band_eV": {"HSE06": 7.81, "PBE0": 8.19, "r2SCAN": 6.99, "r2SCAN_in_the_large_cell": 6.98}, "below_conduction_band_in_HSE06_eV": 0.3}, {"transition": "(-2/-3)", "above_valence_band_eV": {"HSE06": 7.78, "PBE0": 8.16, "r2SCAN": 7.09, "r2SCAN_in_the_large_cell": 7.06}, "below_conduction_band_in_HSE06_eV": 0.33}]}, "Ti_Al": {"stable_charges_in_HSE06": [1, 0, -1], "charge_transition_levels": [{"transition": "(+1/0)", "above_valence_band_eV": {"HSE06": 4.07, "PBE0": 4.45, "r2SCAN": 3.61, "r2SCAN_in_the_large_cell": 3.61}, "below_conduction_band_in_HSE06_eV": 4.04}, {"transition": "(0/-1)", "above_valence_band_eV": {"HSE06": 6.25, "PBE0": 6.63, "r2SCAN": 5.53, "r2SCAN_in_the_large_cell": 5.52}, "below_conduction_band_in_HSE06_eV": 1.86}]}}, "states": [{"method": "HSE06", "charge": 3, "stable_for_fermi_levels_eV": null, "net_spin_μB": 1, "structure": "One Ge lies on a 6-fold site of Al, with 6 O at 1.79 to 1.97 Å. One Ti lies between the sites, with 6 O at 1.81 to 2.16 Å. A 6-fold site of Al is empty, 3.51 Å from the Ge and 1.34 Å from the Ti. Those two atoms are 4.47 Å apart. Its largest moments, in μB, are 0.77 on O.", "energy_eV": {"HSE06": -5719.492}, "of_which_Kumagai_Oba_correction_eV": 1.785}, {"method": "HSE06", "charge": 2, "stable_for_fermi_levels_eV": [0.0, 3.61], "net_spin_μB": 0, "structure": "One Ge lies on a 6-fold site of Al, with 6 O at 1.84 to 1.95 Å. One Ti lies on a 6-fold site of Al, with 6 O at 1.83 to 2.09 Å. Those two atoms are 3.58 Å apart.", "energy_eV": {"HSE06": -5721.048}, "of_which_Kumagai_Oba_correction_eV": 0.943, "nearest_atoms": ["Ge 1.20 0.70 -1.13", "Ti -1.20 -0.70 1.13", "O -2.10 -2.09 1.92", "O 1.93 2.16 -0.27", "O 2.08 -0.68 -0.27", "O -0.45 0.63 -0.30", "O 0.49 -0.77 1.90", "O -1.94 0.82 1.90", "O 2.64 0.68 -2.42", "O 0.48 1.96 -2.42", "O 0.46 -0.55 -2.42", "O -2.65 -0.69 -0.28", "O -0.44 -1.93 -0.28"], "next_state_found": {"method": "HSE06", "higher_by_eV": {"HSE06": 0.04}, "net_spin_μB": 0, "structure": "One Ge lies on a 6-fold site of Al, with 6 O at 1.82 to 1.98 Å. One Ti lies on a 6-fold site of Al, with 6 O at 1.85 to 2.03 Å. Those two atoms are 3.54 Å apart."}}, {"method": "HSE06", "charge": 1, "stable_for_fermi_levels_eV": [3.61, 5.56], "net_spin_μB": 1, "structure": "One Ge lies on a 6-fold site of Al, with 6 O at 1.84 to 1.97 Å. One Ti lies on a 6-fold site of Al, with 6 O at 1.91 to 2.07 Å. Those two atoms are 3.53 Å apart. Its largest moments, in μB, are 0.87 on Ti.", "energy_eV": {"HSE06": -5717.434}, "of_which_Kumagai_Oba_correction_eV": 0.305, "nearest_atoms": ["Ge 1.22 -0.70 1.07", "Ti -1.22 0.70 -1.07", "O 2.10 -2.08 1.90", "O 1.96 0.77 1.92", "O -0.44 -0.79 1.89", "O 0.60 0.55 -0.21", "O -1.95 2.24 -0.22", "O 0.47 -1.95 -0.25", "O 2.68 -0.73 -0.25", "O -2.16 -0.81 -0.22", "O -2.69 0.64 -2.48", "O -0.42 -0.60 -2.46", "O -0.44 1.99 -2.48"], "next_state_found": {"method": "HSE06", "higher_by_eV": {"HSE06": 0.05}, "net_spin_μB": 1, "structure": "One Ge lies on a 6-fold site of Al, with 6 O at 1.82 to 1.97 Å. One Ti lies on a 6-fold site of Al, with 6 O at 1.91 to 2.06 Å. Those two atoms are 3.29 Å apart. Its largest moments, in μB, are 0.87 on Ti."}}, {"method": "HSE06", "charge": 0, "stable_for_fermi_levels_eV": null, "net_spin_μB": 2, "structure": "One Ge lies on a 6-fold site of Al, with 6 O at 1.84 to 1.98 Å. One Ti lies on a 6-fold site of Al, with 6 O at 2.02 to 2.13 Å. Those two atoms are 3.48 Å apart. Its largest moments, in μB, are 1.64 on Ti.", "energy_eV": {"HSE06": -5711.624}, "of_which_Kumagai_Oba_correction_eV": 0}, {"method": "HSE06", "charge": -1, "stable_for_fermi_levels_eV": [5.56, 6.7], "net_spin_μB": 1, "structure": "One Ge lies on a 6-fold site of Al, with 6 O at 1.99 to 2.39 Å. One Ti lies on a 6-fold site of Al, with 6 O at 1.88 to 2.14 Å. Those two atoms are 2.83 Å apart. Its largest moments, in μB, are 0.87 on Ti.", "energy_eV": {"HSE06": -5706.318}, "of_which_Kumagai_Oba_correction_eV": 0.023, "nearest_atoms": ["Ge -0.01 -1.36 0.39", "Ti 0.01 1.36 -0.39", "O 0.80 -0.01 -1.41", "O -1.07 -2.93 1.01", "O -1.79 1.54 -1.23", "O 0.99 2.89 -1.23", "O -0.93 0.42 1.11", "O 1.50 1.44 1.03", "O 1.96 -1.46 1.02", "O -0.75 2.80 1.00", "O 0.80 -2.64 -1.29", "O -1.55 -1.37 -1.31"], "next_state_found": {"method": "HSE06", "higher_by_eV": {"HSE06": 0.03}, "net_spin_μB": 1, "structure": "One Ti lies on a 6-fold site of Al, with 6 O at 1.87 to 2.22 Å. One Ge lies on a 6-fold site of Al, with 6 O at 1.91 to 2.45 Å. Those two atoms are 2.58 Å apart. Its largest moments, in μB, are 0.89 on Ti."}}, {"method": "HSE06", "charge": -2, "stable_for_fermi_levels_eV": [6.7, 7.85], "net_spin_μB": 2, "structure": "One Ti lies on a 6-fold site of Al, with 6 O at 2.01 to 2.17 Å. One Ge lies on a 6-fold site of Al, with 6 O at 1.98 to 2.41 Å. Those two atoms are 2.62 Å apart. Its largest moments, in μB, are 1.56 on Ti.", "energy_eV": {"HSE06": -5699.62}, "of_which_Kumagai_Oba_correction_eV": 0.405, "nearest_atoms": ["Ti 1.10 0.62 0.36", "Ge -1.10 -0.62 -0.36", "O -0.23 0.94 -1.22", "O 0.28 -0.84 1.46", "O 0.35 2.31 1.20", "O 2.96 0.49 1.24", "O 1.94 -0.65 -1.08", "O -0.34 -2.48 -1.04", "O -3.14 -0.56 -1.04", "O 1.95 2.01 -1.08", "O -2.05 0.60 1.30", "O -1.99 -2.11 1.32"], "next_state_found": {"method": "HSE06", "higher_by_eV": {"HSE06": 0.04}, "net_spin_μB": 2, "structure": "One Ge lies 0.39 Å from a 6-fold site of Al, with 6 O at 1.93 to 2.44 Å. One Ti lies on a 6-fold site of Al, with 6 O at 1.99 to 2.15 Å. Those two atoms are 2.90 Å apart. Its largest moments, in μB, are 1.57 on Ti."}}, {"method": "HSE06", "charge": -3, "stable_for_fermi_levels_eV": [7.85, 7.89], "net_spin_μB": 1, "structure": "One Ti lies on a 6-fold site of Al, with 6 O at 2.03 to 2.15 Å. One Ge lies 0.82 Å from a 6-fold site of Al, with 3 O at 1.96 to 2.10 Å. Those two atoms are 2.88 Å apart. Its largest moments, in μB, are 1.51 on Ti and -0.43 on Ge. With opposed moments it may be a broken-symmetry stand-in, in which case the true spin state and the gaps to other spins may differ.", "energy_eV": {"HSE06": -5691.771}, "of_which_Kumagai_Oba_correction_eV": 1.015, "nearest_atoms": ["Ti -0.02 1.27 0.68", "Ge 0.02 -1.27 -0.68", "O -1.07 0.35 -0.85", "O -1.83 1.20 1.57", "O 1.21 -0.08 1.66", "O 0.85 2.94 1.57", "O -1.07 -3.05 -0.60", "O 2.10 -1.54 -0.59", "O 1.56 1.28 -0.73", "O -0.69 2.73 -0.76"], "next_state_found": {"method": "HSE06", "higher_by_eV": {"HSE06": 0.02}, "net_spin_μB": 3, "structure": "One Ge lies 0.76 Å from a 6-fold site of Al, with 3 O at 1.97 to 2.10 Å. One Ti lies on a 6-fold site of Al, with 6 O at 2.05 to 2.20 Å and 1 Al at 2.65 Å. Those two atoms are 2.75 Å apart. Its largest moments, in μB, are 1.75 on Ti, 0.47 on Ge and 0.12 on O."}}, {"method": "HSE06", "charge": -4, "stable_for_fermi_levels_eV": [7.89, 8.11], "net_spin_μB": 2, "structure": "One Ge lies 0.76 Å from a 6-fold site of Al, with 3 O at 1.98 to 2.14 Å. One Ti lies on a 6-fold site of Al, with 6 O at 2.06 to 2.21 Å and 1 Al at 2.65 Å. Those two atoms are 2.74 Å apart. Its largest moments, in μB, are 1.65 on Ti.", "energy_eV": {"HSE06": -5683.876}, "of_which_Kumagai_Oba_correction_eV": 2.0, "nearest_atoms": ["Ge 0.01 -1.18 -0.69", "Ti -0.01 1.18 0.69", "O -1.16 0.40 -0.84", "O 1.28 -0.02 1.75", "O -1.87 1.21 1.64", "O 1.61 1.32 -0.69", "O 2.12 -1.50 -0.48", "O -1.10 -2.99 -0.49", "O 0.81 2.94 1.61", "O -0.70 2.76 -0.69", "Al -0.03 -1.22 1.90"], "next_state_found": {"method": "HSE06", "higher_by_eV": {"HSE06": 0.07}, "net_spin_μB": 2, "structure": "One Ge lies 0.73 Å from a 6-fold site of Al, with 3 O at 1.97 to 2.21 Å, 1 Ti at 2.53 Å and 1 Al at 2.54 Å. One Ti lies on a 6-fold site of Al, with 6 O at 1.97 to 2.18 Å and 1 Ge at 2.53 Å. Those two atoms are 2.53 Å apart. Of the host's other atoms, these have drawn apart: O–Al from 1.97 to 2.58 Å and Al–O from 1.97 to 2.57 Å. Its largest moments, in μB, are 1.55 on Ti."}}, {"method": "HSE06", "charge": -5, "stable_for_fermi_levels_eV": null, "net_spin_μB": 1, "structure": "One Ge lies 0.76 Å from a 6-fold site of Al, with 3 O at 1.97 to 2.53 Å, 2 Al at 2.34 to 2.51 Å and 1 Ti at 2.41 Å. One Ti lies on a 6-fold site of Al, with 6 O at 1.97 to 2.21 Å and 1 Ge at 2.41 Å. Those two atoms are 2.41 Å apart. Of the host's other atoms, these have drawn apart: O–Al from 1.97 to 2.67 Å, Al–O from 1.97 to 2.78 Å and Al–O from 1.97 to 2.79 Å. Its largest moments, in μB, are 0.97 on Ti.", "energy_eV": {"HSE06": -5675.395}, "of_which_Kumagai_Oba_correction_eV": 3.211}], "search": {"charges_tried": [-6, -5, -4, -3, -2, -1, 0, 1, 2, 3], "r2SCAN_relaxations_in_the_small_cell": 559, "r2SCAN_relaxations_in_the_main_cell": 82, "HSE06_relaxations": 34}, "host_crystal": {"lattice": "relaxed in r²SCAN", "primitive_cell_Å": ["-4.7587 0.0000 0.0000", "2.3794 -4.1212 0.0000", "-2.3794 1.3737 4.3315"], "atoms_Å": ["Al -4.7587 0.0000 1.9243", "Al 0.0000 -2.7474 2.4072", "Al -2.3794 -1.3737 0.2415", "Al -2.3794 -1.3737 4.0901", "O -3.3008 0.0000 3.2487", "O -1.4579 -2.7474 1.0829", "O -3.1083 -2.8586 3.2487", "O -1.6504 0.1112 1.0829", "O -0.7289 -1.2626 3.2487", "O -4.0298 -1.4849 1.0829"], "static_permittivity_in_r2SCAN_xx_yy_zz": [9.3, 9.3, 11.3], "supercells": {"small": {"atoms": 80, "nearest_image_Å": 9.5}, "main": {"atoms": 190, "nearest_image_Å": 12.7, "matrix": [[-2, -3, -1], [0, 2, -1], [3, 0, -1]], "k_point": [0.23, -0.23, -0.25]}, "large": {"atoms": 380, "nearest_image_Å": 16.1}}}, "notes_on_the_results": {"notes_with_values_in_HSE06_unless_they_name_another_method": ["Ge_Al–Ti_Al(-3) has another spin within 0.1 eV, so its spin is undecided.", "Ge_Al–Ti_Al(-3) has more electrons than such parts usually hold, near the conduction band, so some may be the host's own.", "Ge_Al(-3) has more electrons than such parts usually hold, near the conduction band, so some may be the host's own."]}, "run_times": ["search of many r²SCAN relaxations, four at a time, in the small cell, 14 runs (80 atoms): 550 to 1,599 s each on 16 vCPUs (AMD EPYC).", "r²SCAN relaxation, in the main cell, 84 runs: 32 to 442 s each on 8 vCPUs (AMD EPYC).", "HSE06 band edges, in the primitive cell (10 atoms): 9 s on 32 vCPUs (AMD EPYC).", "r²SCAN band edges, in the primitive cell, 2 runs (10 atoms): 8 to 29 s each on 32 vCPUs (AMD EPYC).", "HSE06 relaxation, in the main cell, 35 runs: 5 to 21 s each on one H100.", "r²SCAN relaxation, in the large cell: 32 s on 32 vCPUs (AMD EPYC).", "r²SCAN relaxation, in the large cell, 6 runs: 6 to 9 s each on one H100.", "PBE0 relaxation, in the main cell, 7 runs: 5 to 10 s each on one H100.", "PBE0 band edges, in the primitive cell (10 atoms): 10 s on 32 vCPUs (AMD EPYC)."]}